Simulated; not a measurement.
{"formula": "Ti3NbNi12", "space_group": "P4/mmm", "property": "electric field gradients and quadrupole couplings", "method": {"name": "r²SCAN", "program": "our DFT code", "known_error": "In our tests on 74 crystals, 83 quadrupole couplings of various elements lay typically 10% from the measured ones, and within 25% four times in five, though small ones can be far off."}, "notes": ["The gradients are for atoms at rest. Vzz is the tensor's principal value of largest size. A coupling is the size of eQVzz/h, for the isotope's tabulated quadrupole moment Q (Stone, IAEA, INDC(NDS)-0833, 2021). A site's number counts its element's sites in the structure's order."], "caution": "Some of these results are doubtful; see the notes after them.", "structure": {"cell": {"a": 3.592, "c": 14.371}, "sites": [["Ti", "1a", 0, 0, 0], ["Ti", "2g", 0, 0, 0.246], ["Nb", "1b", 0, 0, 0.5], ["Ni", "1c", 0.5, 0.5, 0], ["Ni", "1d", 0.5, 0.5, 0.5], ["Ni", "2h", 0.5, 0.5, 0.2481], ["Ni", "4i", 0, 0.5, 0.1236], ["Ni", "4i", 0, 0.5, 0.3718]], "relaxed_in": "r²SCAN", "starting_structure": "a calculated one from the Alexandria database"}, "values": {"sites": {"Ti1": {"Vzz_1e21_V_per_m2": -0.14, "asymmetry": 0.0, "isotope": "49Ti", "quadrupole_coupling_size_MHz": 0.81, "highest_NQR_line_MHz": 0.174}, "Ti2": {"Vzz_1e21_V_per_m2": -0.13, "asymmetry": 0.0, "isotope": "49Ti", "quadrupole_coupling_size_MHz": 0.781, "highest_NQR_line_MHz": 0.167}, "Nb": {"Vzz_1e21_V_per_m2": 2.02, "asymmetry": 0.0, "Vzz_axis": "along c", "isotope": "93Nb", "quadrupole_coupling_size_MHz": 15.6, "highest_NQR_line_MHz": 2.61}, "Ni1": {"Vzz_1e21_V_per_m2": -3.06, "asymmetry": 0.0, "isotope": "61Ni", "quadrupole_coupling_size_MHz": 12.0, "highest_NQR_line_MHz": 5.99}, "Ni2": {"Vzz_1e21_V_per_m2": -2.11, "asymmetry": 0.0, "isotope": "61Ni", "quadrupole_coupling_size_MHz": 8.26, "highest_NQR_line_MHz": 4.13}, "Ni3": {"Vzz_1e21_V_per_m2": -3.05, "asymmetry": 0.0, "isotope": "61Ni", "quadrupole_coupling_size_MHz": 11.9, "highest_NQR_line_MHz": 5.97}, "Ni4": {"Vzz_1e21_V_per_m2": -3.18, "asymmetry": 0.06, "isotope": "61Ni", "quadrupole_coupling_size_MHz": 12.4, "highest_NQR_line_MHz": 6.23}, "Ni5": {"Vzz_1e21_V_per_m2": -3.01, "asymmetry": 0.02, "isotope": "61Ni", "quadrupole_coupling_size_MHz": 11.8, "highest_NQR_line_MHz": 5.89}}}, "ground_state": {"method": "r²SCAN", "program": "our DFT code", "energy_above_hull_meV_per_atom": 58, "magnetic_order": "none"}, "notes_on_the_results": {"notes": ["By Löwdin's projections, Nb's d orbitals hold 4.51 electrons, and dxy + dx²−y² − (dxz + dyz)/2 − dz² is +0.08, with z along the axis of Vzz. These counts move charge from anions to cations, so they compare only between sites with like neighbours, and to about 0.03 electron. A positive imbalance makes Vzz more positive, but uneven p orbitals, which aren't counted, often outweigh it.", "The gradient at Ni1, Ni2, Ni3, Ni4 and Ni5 is less sure than the known error says. In our repeats of gradients over 0.3 × 10²¹ V/m² that passed our other checks, our DFT code's and VASP's sizes differed by over a quarter at 17 of 48 sites of Ni and 12 of 44 of Ir, against 4% of all others.", "At Ti1, Ti2, Ni1, Ni2, Ni3, Ni4 and Ni5, a coarser mesh of k-points may change the gradient by up to a quarter, or by 0.04 × 10²¹ V/m² where it is small."]}, "run_times": {"this_property": ["Our DFT code, r²SCAN single point with electric field gradients (16 atoms, 972 k-points): 35 s on 16 vCPUs (Intel Xeon).", "Our DFT code, r²SCAN single point with electric field gradients (16 atoms, 484 k-points): 91 s on 4 vCPUs (Intel Xeon).", "Our DFT code, r²SCAN single point (16 atoms, 1,176 k-points): 69 s on 16 vCPUs (Intel Xeon).", "Together these used 34 vCPU-minutes."]}}